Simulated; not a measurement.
{"material": "amorphous SiO₂/largely crystalline HfO₂ with an oxide layer of Hg, at 10.9×10¹⁴ cations/cm²", "family": "thinner and thicker dipole layers between amorphous silica and largely crystalline hafnia", "design": {"dopant": "Hg", "codopant": null, "share": 50, "cations": 12}, "added_cations_1e14_per_cm2": {"Hg": 10.88}, "method": "Learned potentials made this structure. NEP89 quenched the two films, and PET-MAD relaxed them, and then, with every mass set to 25 u, melted the middle of the stack at 5000 K, held it at 3200 K for 4.5 ps, cooled it to 1400 K in 9 ps and then to 100 K, and relaxed it. r²SCAN at 500 eV (PAW, Γ point, dipole correction) then relaxed it for up to 12 steps, towards 0.12 eV/Å. Atoms tagged 0 stayed where the potentials put them, and those tagged 2 moved as one body. The undoped stacks' and crystalline oxides' values were calculated beforehand in the DFT code, with the same PAW files. A threshold shift is the vacuum step of a blank, which is the same stack with a layer of HfO₂, less this stack's. The blank's layer has as many cations as this one. What HSE06 adds to the blank is taken from a blank with eight. No cell was tested for whether bonds still join the silica to the hafnia.", "check_against_measurements": "At this dose the method failed its check. With La, Al and Y, mean shifts from the blank were 0.37 V off, where predicting no shift gives 0.29, though the three came out in the measured order. From the stack with no layer, which wasn't the check's zero, they were 0.20 V off. The measured values were interpolated or scaled from other doses, and the other elements and quantities are unchecked at this one. No measured shift was compared for Hg.", "limits": "There is no silicon channel, gate metal or fixed charge, and the layer was put at the interface by hand. The potentials have no explicit long-range electrostatics. PET-MAD's energies favour large dipoles more than r²SCAN's do, so it probably exaggerates differences between layers. The slab's free faces can set its gap. The melt's height is fixed by an assumed volume for each oxide, which the added thickness mostly repeats.", "note": "This is one small glass. Its step scatters from glass to glass by 0.6 to 1.2 V, depending on the layer, so only the mean of many is a prediction. A state's shares are as the DFT code divides it among the atoms, and another division would give other shares.", "zero_of_the_shifts": "The blank only adds HfO₂ to HfO₂, which should shift nothing, yet its vacuum step lies 0.41 ± 0.05 V from that of the stack with no layer, for an unknown cause. So the zero of these shifts is unsure by about that much, and those from the blank were mostly more negative than the measured ones.", "r2SCAN": {"vacuum_step_hafnia_less_silica_eV": -1.207, "slab_gap_eV": 1.437, "highest_filled_state_shares": {"O": 0.88, "Si": 0.0, "Hf": 0.04, "Hg": 0.07}, "lowest_empty_state_shares": {"O": 0.52, "Si": 0.01, "Hf": 0.02, "Hg": 0.46}, "threshold_shift_V": -0.15, "largest_force_left_eV_per_angstrom": 0.309, "dopants": {"Hg": {"effective_coordination_number": 2.41, "oxygen_bond_angstrom": 2.071, "share_of_its_oxygens_on_Si": 0.25, "share_of_its_oxygens_on_Hf": 0.67}}, "Si_O_Si_bridges": 43, "oxygens_on_one_Si": 10, "O_O_bonds": 0}, "structure_from_the_learned_potentials": {"cell_angstrom": [10.5, 10.5, 30.0], "elements": "O Si O Si O O O Si Si Si Si O O O O O O O Si O O O O O O O O Si Si O O O Si Si Si Si O O O O O Si O Si Si O O Si O O O Si Si Si O O Si O O O O O O O O O O Si Si O O Si O O O O Hf O Hf O Hf O O O O O O O Hf O O O O Hf O Hf Hf Hf Hf Hf O O O O O O O O Hf Hf O O O O O O O O Hf Hf O O Hf O Hf O O Hf O Hf O Hf O O Hf O Hf O Hf Hf O Hf O O O O Hg O Hg Hg O Hg O O Hg Hg Hg Hg O Hg Hg O O Hg O O Hg O", "tags": "111000110111011110001100110111010010110011110001111000000001000001000001122112111111121221121221221122221211112111222112122222222112112122121122111111111111111111111111", "positions_angstrom": [[6.666, 5.544, 13.879], [3.077, 2.385, 11.94], [6.218, 2.51, 9.709], [8.991, 2.382, 6.22], [5.299, 9.043, 7.12], [9.316, 6.219, 5.134], [2.695, 1.364, 13.144], [9.414, 1.73, 11.173], [4.609, 7.704, 7.703], [2.012, 5.067, 11.263], [6.046, 2.472, 11.345], [1.966, 9.843, 9.876], [9.418, 9.768, 7.482], [0.545, 0.437, 19.248], [6.937, 5.538, 9.426], [2.994, 6.307, 11.48], [4.4, 5.064, 9.4], [3.86, 3.095, 8.008], [1.38, 1.75, 6.58], [6.755, 5.609, 5.127], [2.221, 3.741, 12.187], [4.947, 7.554, 9.309], [10.026, 8.776, 5.134], [5.055, 3.831, 5.868], [2.807, 6.206, 21.043], [8.407, 1.311, 10.004], [8.08, 2.36, 7.574], [5.496, 6.112, 9.89], [9.666, 4.939, 11.136], [0.526, 5.561, 11.705], [10.437, 7.407, 7.332], [9.181, 1.311, 12.747], [5.292, 5.45, 5.801], [2.692, 6.386, 6.152], [2.576, 0.734, 9.266], [8.342, 5.941, 8.76], [5.803, 6.116, 11.51], [9.583, 5.409, 9.592], [0.071, 2.704, 6.493], [8.96, 0.892, 5.516], [1.998, 4.508, 9.708], [1.134, 9.643, 20.014], [8.48, 5.673, 11.972], [0.576, 9.728, 10.684], [9.948, 10.167, 5.984], [8.339, 5.241, 7.32], [8.464, 3.611, 5.302], [7.337, 1.66, 8.858], [0.533, 6.488, 17.186], [0.19, 0.819, 10.724], [4.595, 2.897, 11.896], [4.161, 2.634, 6.486], [5.199, 0.071, 7.635], [8.218, 5.172, 5.7], [0.951, 0.298, 5.981], [2.693, 2.35, 5.814], [10.4, 7.28, 5.701], [2.547, 5.174, 7.245], [3.906, 0.121, 8.613], [10.148, 8.744, 9.796], [8.208, 7.57, 8.601], [5.4, 6.366, 7.168], [3.919, 6.022, 5.117], [6.625, 0.3, 8.342], [1.715, 1.569, 8.143], [2.837, 1.748, 10.475], [4.995, 1.237, 6.508], [9.597, 8.398, 8.332], [3.162, 4.442, 8.572], [3.12, 7.67, 7.046], [1.366, 6.71, 5.3], [6.944, 5.242, 12.327], [0.059, 4.752, 19.138], [1.789, 9.709, 24.878], [1.79, 6.211, 24.883], [0.466, 8.215, 19.455], [1.431, 6.185, 19.537], [1.787, 2.708, 24.879], [6.455, 7.075, 15.098], [6.049, 0.891, 19.481], [9.361, 4.436, 20.747], [0.133, 6.253, 21.197], [7.964, 4.548, 19.19], [0.605, 2.383, 16.756], [0.11, 2.737, 21.173], [4.194, 4.461, 22.869], [6.248, 9.59, 17.534], [9.443, 4.466, 22.868], [2.939, 7.96, 24.454], [8.106, 2.762, 21.141], [4.397, 1.119, 15.632], [9.447, 7.959, 22.87], [2.689, 9.656, 20.505], [2.936, 0.959, 24.451], [6.714, 0.962, 23.066], [6.717, 6.132, 19.666], [0.353, 9.709, 23.349], [5.604, 6.21, 23.353], [3.989, 7.872, 20.713], [6.653, 9.392, 19.445], [9.44, 0.965, 22.866], [1.469, 4.461, 23.064], [9.48, 9.713, 24.817], [9.478, 2.713, 24.819], [5.35, 6.212, 21.247], [9.482, 6.211, 24.825], [8.246, 9.798, 20.688], [0.148, 9.712, 21.324], [9.27, 7.953, 20.786], [3.921, 4.393, 20.673], [6.718, 4.462, 23.063], [2.725, 4.715, 18.964], [6.275, 2.697, 17.524], [8.03, 7.782, 19.154], [4.19, 0.96, 22.869], [7.041, 6.21, 24.882], [4.231, 9.712, 24.827], [6.887, 6.376, 17.031], [4.196, 0.98, 20.521], [8.185, 0.961, 24.451], [0.591, 9.159, 12.203], [4.231, 6.208, 24.822], [8.19, 7.96, 24.453], [1.474, 7.96, 23.063], [2.936, 4.458, 24.453], [7.037, 2.713, 24.88], [6.721, 7.959, 23.065], [5.6, 2.712, 23.353], [7.04, 9.709, 24.88], [9.395, 1.14, 20.636], [3.776, 0.955, 18.521], [5.602, 9.71, 23.354], [5.438, 4.519, 19.332], [8.524, 1.661, 18.926], [0.351, 2.711, 23.35], [5.252, 9.6, 21.106], [8.188, 4.461, 24.452], [1.465, 0.96, 23.062], [6.844, 2.832, 19.576], [0.353, 6.212, 23.353], [2.858, 7.615, 18.819], [5.446, 0.862, 17.267], [4.196, 7.966, 22.872], [4.227, 2.71, 24.821], [0.662, 10.197, 15.611], [4.602, 5.843, 15.706], [2.559, 0.434, 15.702], [6.437, 1.034, 11.953], [9.126, 1.568, 16.563], [3.792, 6.798, 17.277], [7.296, 0.894, 15.862], [9.555, 8.508, 13.337], [5.434, 7.746, 19.306], [5.01, 8.172, 14.354], [0.692, 8.372, 16.363], [5.369, 4.191, 16.593], [3.875, 7.27, 12.982], [0.582, 4.399, 16.762], [8.116, 6.219, 21.118], [6.838, 0.972, 13.918], [1.682, 2.429, 18.834], [5.359, 2.7, 21.149], [9.719, 3.321, 11.143], [0.664, 1.288, 13.334], [8.202, 7.918, 14.668], [6.961, 3.668, 11.973], [8.891, 6.426, 17.201], [2.932, 2.583, 20.639]]}, "structure_after_r2SCAN": {"cell_angstrom": [10.5, 10.5, 30.0], "elements": "O Si O Si O O O Si Si Si Si O O O O O O O Si O O O O O O O O Si Si O O O Si Si Si Si O O O O O Si O Si Si O O Si O O O Si Si Si O O Si O O O O O O O O O O Si Si O O Si O O O O Hf O Hf O Hf O O O O O O O Hf O O O O Hf O Hf Hf Hf Hf Hf O O O O O O O O Hf Hf O O O O O O O O Hf Hf O O Hf O Hf O O Hf O Hf O Hf O O Hf O Hf O Hf Hf O Hf O O O O Hg O Hg Hg O Hg O O Hg Hg Hg Hg O Hg Hg O O Hg O O Hg O", "tags": "111000110111011110001100110111010010110011110001111000000001000001000001122112111111121221121221221122221211112111222112122222222112112122121122111111111111111111111111", "positions_angstrom": [[6.881, 5.498, 13.838], [3.082, 2.321, 11.956], [6.196, 2.557, 9.639], [8.991, 2.382, 6.22], [5.299, 9.043, 7.12], [9.316, 6.219, 5.134], [2.735, 1.308, 13.176], [9.443, 1.739, 11.138], [4.609, 7.704, 7.703], [2.042, 4.981, 11.303], [6.004, 2.489, 11.272], [1.947, 9.816, 9.834], [9.418, 9.768, 7.482], [0.823, -0.598, 18.775], [6.943, 5.529, 9.423], [3.092, 6.13, 11.648], [4.403, 5.071, 9.393], [3.86, 3.095, 8.008], [1.38, 1.75, 6.58], [6.755, 5.609, 5.127], [2.151, 3.632, 12.213], [4.95, 7.547, 9.31], [10.026, 8.776, 5.134], [5.055, 3.831, 5.868], [3.039, 5.043, 20.555], [8.385, 1.345, 10.01], [8.08, 2.36, 7.574], [5.505, 6.107, 9.894], [9.728, 4.93, 11.064], [0.568, 5.554, 11.683], [10.437, 7.407, 7.332], [9.19, 1.33, 12.709], [5.292, 5.45, 5.801], [2.692, 6.386, 6.152], [2.567, 0.715, 9.258], [8.342, 5.941, 8.76], [5.84, 6.081, 11.513], [9.629, 5.411, 9.529], [0.071, 2.704, 6.493], [8.96, 0.892, 5.516], [2.027, 4.474, 9.735], [1.363, 8.568, 19.536], [8.522, 5.644, 11.862], [0.568, 9.714, 10.667], [9.948, 10.167, 5.984], [8.339, 5.241, 7.32], [8.464, 3.611, 5.302], [7.327, 1.67, 8.847], [0.919, 5.308, 16.74], [0.185, 0.802, 10.668], [4.573, 2.927, 11.879], [4.161, 2.634, 6.486], [5.199, 0.071, 7.635], [8.218, 5.172, 5.7], [0.951, 0.298, 5.981], [2.693, 2.35, 5.814], [10.4, 7.28, 5.701], [2.547, 5.174, 7.245], [3.906, 0.121, 8.613], [10.138, 8.721, 9.799], [8.208, 7.57, 8.601], [5.4, 6.366, 7.168], [3.919, 6.022, 5.117], [6.625, 0.3, 8.342], [1.715, 1.569, 8.143], [2.844, 1.693, 10.494], [4.995, 1.237, 6.508], [9.597, 8.398, 8.332], [3.162, 4.442, 8.572], [3.12, 7.67, 7.046], [1.366, 6.71, 5.3], [7.016, 5.202, 12.292], [0.09, 3.804, 18.588], [2.017, 8.607, 24.412], [2.018, 5.109, 24.416], [0.668, 7.148, 18.983], [1.62, 5.065, 19.087], [2.015, 1.607, 24.412], [6.756, 6.794, 15.366], [6.238, -0.246, 18.919], [9.518, 3.339, 20.285], [0.363, 5.155, 20.731], [8.098, 3.408, 18.74], [0.678, 1.295, 15.928], [0.319, 1.671, 20.658], [4.422, 3.36, 22.403], [6.498, 8.393, 16.973], [9.672, 3.365, 22.401], [3.168, 6.858, 23.988], [8.306, 1.632, 20.644], [4.514, 0.148, 15.203], [9.675, 6.857, 22.403], [2.908, 8.558, 20.051], [3.164, -0.142, 23.985], [6.943, -0.14, 22.599], [6.894, 5.038, 19.176], [0.582, 8.607, 22.883], [5.833, 5.109, 22.887], [4.214, 6.744, 20.272], [6.88, 8.303, 18.998], [9.668, -0.136, 22.4], [1.697, 3.36, 22.598], [9.708, 8.611, 24.351], [9.706, 1.612, 24.352], [5.576, 5.14, 20.785], [9.71, 5.109, 24.358], [8.44, 8.728, 20.252], [0.363, 8.651, 20.834], [9.493, 6.869, 20.33], [4.117, 3.227, 20.265], [6.947, 3.361, 22.597], [2.743, 3.401, 18.594], [6.383, 1.625, 17.028], [8.247, 6.736, 18.732], [4.418, -0.141, 22.402], [7.269, 5.109, 24.415], [4.459, 8.61, 24.36], [7.153, 5.333, 16.836], [4.406, -0.145, 20.084], [8.414, -0.14, 23.984], [0.575, 9.185, 12.193], [4.459, 5.107, 24.356], [8.418, 6.858, 23.986], [1.702, 6.859, 22.596], [3.164, 3.357, 23.986], [7.266, 1.611, 24.413], [6.949, 6.858, 22.598], [5.829, 1.61, 22.886], [7.268, 8.608, 24.413], [9.603, 0.054, 20.172], [3.948, -0.12, 18.07], [5.83, 8.608, 22.887], [5.566, 3.432, 18.867], [8.723, 0.531, 18.429], [0.579, 1.61, 22.883], [5.493, 8.501, 20.649], [8.416, 3.36, 23.986], [1.693, -0.142, 22.596], [7.017, 1.716, 19.075], [0.581, 5.11, 22.887], [3.035, 6.482, 18.437], [5.607, -0.24, 16.761], [4.424, 6.865, 22.405], [4.456, 1.609, 24.355], [0.925, 8.968, 15.138], [4.888, 4.936, 15.314], [2.743, -0.682, 15.127], [6.295, 0.976, 11.732], [9.198, 0.516, 16.081], [3.943, 5.718, 16.859], [7.376, -0.188, 15.368], [9.664, 8.3, 13.356], [5.63, 6.688, 18.837], [5.081, 7.667, 14.718], [0.99, 7.17, 15.922], [5.622, 3.227, 16.09], [4.033, 6.866, 13.227], [0.847, 3.263, 16.225], [8.338, 5.118, 20.615], [6.833, 0.476, 13.561], [1.926, 1.317, 18.414], [5.616, 1.572, 20.663], [9.79, 3.318, 11.09], [0.683, 1.242, 13.339], [8.509, 7.515, 14.791], [6.975, 3.618, 11.931], [9.198, 5.168, 17.002], [3.176, 1.424, 20.354]]}, "run_times": ["melt and quench of 2 cells with the learned potential PET-MAD, 64 runs (168 atoms): 2,185 to 7,542 s each on 4 vCPUs (AMD EPYC, Intel Xeon).", "r²SCAN relaxation, 117 runs (168 atoms): 182 to 1,627 s each on 16 vCPUs (AMD EPYC, Intel Xeon).", "HSE06 single point, 3 runs (168 atoms): 560 to 1,955 s each on 16 vCPUs (AMD EPYC, Intel Xeon)."]}